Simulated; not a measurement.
{"material": "amorphous Si₃₇As₃₃Se₃₀", "family": "selector and phase-change alloys", "design": {"base": "Se", "second": "Si", "second_percent": 37, "third": "As", "third_percent": 33, "fourth": null, "fourth_percent": 0}, "nominal_atomic_percent": {"As": 33.0, "Se": 30.0, "Si": 37.0}, "method": "One cell of this glass, which learned potentials quenched from the melt and DFT then relaxed. One cell's values scatter about the glass's. The melts were cooled under a load, which was chosen to bring six trial glasses near their measured densities. So fast a quench leaves more disorder than a real glass has, and the composition may really crystallise or unmix. VASP then calculated the cells in r²SCAN+rVV10 at one k-point, without spin. A cell counts as relaxed if no force is over 0.15 eV/Å. A learned potential proposes how the ions follow a strain or a field, and directions in which it slides are pinned. That can leave one cell's modulus a fifth too high. The moduli are Voigt's averages, an upper bound. Neighbours are counted within 0.4 Å of the sum of their covalent radii but not across four-membered rings, and their means are over the atoms. The mean bond length averages each kind of bond's median. The formation energy is from the elements' crystals and molecules, whose runs had their own cutoff and k-meshes, with no correction. The electrons' responses are plain r²SCAN's. The spectrum is of independent electrons on a finer mesh, with the empty bands raised by HSE06's shift. Tauc's line is fitted where α is 100,000 to 400,000 per cm. The index is at 1550 nm, from that spectrum alone. The index leaves out the defects' absorption, below the Tauc gap or under 0.25 eV in r²SCAN. A nearly gapless cell's index can be a fifth from the others'.", "check_against_measurements": {"summary": "Against measurements on chalcogenide films and glasses, this method's mean error, and its root-mean-square error in a change, were: density 3% low and 4% (32 cases, and 1 with no value); Young's modulus 14% low and 20% (32 cases); index 7% high and 11% (18 cases); dielectric constant κ 4% high and 24% (8 cases, and 2 with no value); Tauc gap 22% low and 29% (27 cases). Over amorphous materials of all sorts, they were 1% high and 2% for 50 bond lengths, and 1% high and 13% for 53 coordination numbers. Between like materials the Tauc gap did no better than predicting no change. There were too few cases to judge dielectric constant κ. No formation energy or thermal conductivity was compared.", "properties": {"density": {"bar": "met", "least_change_taken_as_resolved": "10%"}, "Young's modulus": {"bar": "missed, with an error in a change of 20%, against a bar of 13% and 44% for predicting no change", "least_change_taken_as_resolved": "22%"}, "refractive index": {"bar": "missed, with an error in a change of 11%, against a bar of 3.5% and 22% for predicting no change", "least_change_taken_as_resolved": "13%"}, "mean bond length": {"bar": "missed, with an error in a change of 2.7% among films, against a bar of 2% and 22% for predicting no change", "least_change_taken_as_resolved": "4%"}, "mean coordination number": {"bar": "missed, with an error in a change of 13% (15% among films), against a bar of 10% and 69% for predicting no change", "least_change_taken_as_resolved": "17%"}}, "failed": {"Tauc gap, between like materials": "an error in a change of 29%, against a bar of 9% and 24% for predicting no change"}}, "atoms_in_the_cell": {"As": 32, "Se": 29, "Si": 36}, "density_g_per_cm3": 3.849, "youngs_modulus_gpa": 38.779, "mean_coordination": 3.052, "mean_bond_length_angstrom": 2.368, "formation_energy_ev_per_atom": -0.117, "bulk_modulus_gpa": 25.095, "shear_modulus_gpa": 15.606, "failures": [], "structure_from_the_learned_potential": {"cubic_cell_side_angstrom": 13.498, "positions_angstrom": {"As": [[1.165, 6.096, 4.921], [12.546, 7.235, 7.447], [10.972, 3.879, 12.47], [5.832, 12.845, 9.103], [4.105, 9.687, 12.477], [4.555, 5.201, 3.877], [12.33, 3.394, 6.691], [1.975, 8.224, 9.467], [8.095, 5.19, 10.483], [10.431, 3.031, 3.014], [8.126, 10.422, 11.215], [9.12, 2.685, 5.816], [2.585, 9.365, 3.753], [1.708, 11.946, 10.084], [12.01, 6.399, 9.699], [1.936, 1.895, 11.744], [0.282, 1.163, 13.337], [1.574, 9.782, 7.611], [13.21, 13.163, 7.107], [3.653, 12.455, 6.226], [6.463, 13.08, 13.164], [8.492, 2.664, 8.215], [0.432, 3.16, 1.287], [12.982, 13.434, 3.045], [10.261, 9.534, 5.613], [9.86, 4.622, 8.835], [5.713, 11.138, 2.916], [10.781, 7.032, 5.736], [0.902, 8.577, 5.463], [3.515, 6.522, 5.651], [12.323, 3.885, 4.281], [6.676, 8.871, 9.968]], "Se": [[5.603, 7.675, 1.437], [7.118, 1.276, 2.966], [8.242, 5.583, 3.416], [0.788, 5.215, 11.96], [3.501, 0.723, 2.201], [5.4, 2.435, 10.583], [8.895, 8.789, 1.637], [4.592, 5.849, 11.571], [9.114, 7.012, 11.798], [3.582, 3.441, 0.375], [7.417, 12.73, 5.838], [13.174, 8.705, 12.713], [2.193, 1.754, 8.366], [7.177, 3.791, 0.2], [12.209, 9.667, 2.556], [2.008, 2.23, 4.852], [12.249, 1.679, 9.811], [12.029, 6.245, 1.579], [1.556, 4.913, 8.695], [1.257, 11.199, 0.974], [9.625, 12.214, 2.856], [11.491, 9.898, 9.983], [5.269, 2.184, 6.249], [6.507, 8.43, 5.047], [8.544, 8.258, 8.327], [9.709, 12.58, 8.576], [2.3, 6.882, 1.126], [4.711, 5.604, 7.505], [10.351, 0.083, 12.75]], "Si": [[9.084, 6.137, 7.143], [6.283, 6.786, 3.436], [6.781, 9.673, 1.347], [8.674, 3.344, 11.995], [0.231, 6.692, 0.133], [10.258, 7.948, 10.017], [7.179, 1.427, 5.258], [2.829, 5.416, 12.976], [6.321, 10.706, 12.735], [13.458, 12.116, 5.028], [1.958, 12.991, 7.921], [12.469, 9.995, 4.808], [5.693, 4.377, 5.824], [1.735, 12.766, 2.587], [10.053, 1.222, 9.333], [13.2, 8.362, 10.448], [0.65, 1.836, 6.669], [3.239, 10.133, 10.289], [11.652, 3.956, 1.263], [3.88, 10.259, 7.085], [11.819, 1.714, 12.091], [4.751, 12.572, 1.239], [10.032, 9.976, 3.216], [3.16, 11.648, 13.355], [7.965, 4.773, 5.564], [7.484, 12.594, 3.559], [5.302, 3.818, 12.402], [4.268, 8.805, 5.339], [0.262, 5.275, 7.017], [8.836, 1.015, 11.299], [0.165, 2.174, 3.446], [5.137, 0.2, 11.233], [7.968, 12.588, 10.099], [2.192, 11.606, 4.546], [2.894, 13.272, 11.655], [5.171, 10.508, 9.024]]}}, "structure_relaxed_by_dft": {"cubic_cell_side_angstrom": 13.497, "positions_angstrom": {"As": [[0.5, 5.728, 4.5], [12.505, 7.192, 7.379], [11.046, 3.776, 12.425], [5.858, 12.859, 9.087], [4.081, 9.671, 12.495], [4.409, 5.381, 4.111], [12.244, 3.314, 6.745], [2.024, 8.203, 9.463], [8.145, 5.137, 10.468], [10.393, 3.281, 2.977], [8.083, 10.363, 11.2], [9.101, 2.7, 5.794], [2.555, 9.325, 3.844], [1.7, 11.909, 10.071], [12.066, 6.363, 9.673], [1.99, 1.899, 11.821], [0.329, 1.133, 13.431], [1.523, 9.773, 7.64], [13.208, 13.149, 7.129], [3.625, 12.471, 6.22], [6.476, 13.077, 13.164], [8.544, 2.599, 8.196], [0.494, 3.188, 1.296], [12.96, 13.431, 3.024], [10.267, 9.536, 5.577], [9.902, 4.59, 8.793], [5.704, 11.162, 2.9], [10.732, 7.037, 5.672], [0.847, 8.434, 5.496], [3.351, 6.527, 6.083], [12.307, 3.814, 4.333], [6.632, 8.847, 9.904]], "Se": [[5.611, 7.66, 1.47], [7.103, 1.325, 2.967], [8.184, 5.678, 3.433], [0.896, 5.282, 11.923], [3.512, 0.729, 2.206], [5.463, 2.443, 10.597], [8.914, 8.859, 1.601], [4.668, 5.875, 11.628], [9.137, 7.004, 11.765], [3.665, 3.508, 0.459], [7.341, 12.779, 5.828], [13.208, 8.761, 12.683], [2.187, 1.774, 8.373], [7.259, 3.749, 0.214], [12.227, 9.691, 2.547], [2.004, 2.155, 4.849], [12.318, 1.529, 9.831], [11.945, 6.279, 1.39], [1.573, 4.993, 8.459], [1.245, 11.23, 0.939], [9.634, 12.264, 2.888], [11.523, 9.875, 9.944], [5.251, 2.287, 6.319], [6.469, 8.596, 5.05], [8.583, 8.258, 8.283], [9.697, 12.509, 8.505], [2.278, 6.9, 1.199], [5.023, 5.77, 7.717], [10.351, 13.481, 12.722]], "Si": [[9.061, 6.151, 7.152], [6.203, 6.869, 3.555], [6.763, 9.661, 1.364], [8.734, 3.294, 11.989], [0.269, 6.74, 0.091], [10.304, 7.915, 9.973], [7.117, 1.494, 5.272], [2.896, 5.473, 13.034], [6.298, 10.696, 12.746], [13.431, 12.124, 5.031], [1.958, 12.994, 7.934], [12.526, 9.96, 4.825], [5.672, 4.509, 5.933], [1.749, 12.768, 2.591], [10.116, 1.144, 9.278], [13.247, 8.347, 10.435], [0.637, 1.815, 6.676], [3.269, 10.132, 10.299], [11.714, 3.977, 1.202], [3.825, 10.288, 7.09], [11.874, 1.592, 12.114], [4.756, 12.584, 1.225], [10.057, 10.018, 3.19], [3.167, 11.661, 13.339], [7.944, 4.807, 5.55], [7.472, 12.633, 3.548], [5.357, 3.822, 12.439], [4.204, 8.692, 5.478], [0.165, 5.217, 6.811], [8.884, 0.978, 11.251], [0.211, 2.137, 3.41], [5.156, 0.201, 11.218], [7.99, 12.532, 10.067], [2.175, 11.586, 4.553], [2.917, 13.274, 11.628], [5.174, 10.541, 8.987]]}}, "run_times": ["melt and quench on a learned NEP in LAMMPS, and an anneal on PET-MAD-S 1.6, 6 runs (97 to 103 atoms): 1,093 to 1,245 s each on 4 vCPUs (AMD EPYC).", "r²SCAN+rVV10 relaxation in VASP, 6 runs (97 to 103 atoms): 298 to 1,197 s each on 16 vCPUs (AMD EPYC, Intel Xeon).", "r²SCAN response to a field in VASP, with no result, 2 runs: 116 to 204 s each on 16 vCPUs (AMD EPYC).", "r²SCAN+rVV10 elastic constants in VASP, 6 runs (97 to 103 atoms): 565 to 989 s each on 16 vCPUs (AMD EPYC, Intel Xeon).", "HSE06 levels in VASP, 4 runs (97 to 103 atoms): 137 to 1,381 s each on 16 vCPUs (AMD EPYC, Intel Xeon).", "r²SCAN optical spectrum in VASP, 4 runs (97 to 103 atoms): 397 to 598 s each on 16 vCPUs (AMD EPYC, Intel Xeon).", "r²SCAN response to a field in VASP, 2 runs (97 to 103 atoms): 1,421 to 1,998 s each on 16 vCPUs (AMD EPYC).", "r²SCAN+rVV10 force constants in VASP, 2 runs (97 to 103 atoms): 461 to 719 s each on 16 vCPUs (AMD EPYC)."]}